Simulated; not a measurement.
{"formula": "Y4ZrRh5", "space_group": "P4/mmm", "property": "orbital make-up of the electronic states", "method": {"name": "r²SCAN, with Löwdin's projections of the states", "program": "our DFT code", "known_error": "In our tests on 61 crystals, our DFT code and VASP agreed within 0.05 eV on a centre and 1 point on a share nine times in ten, but another choice of orbitals often changes a share by 10 to 60% of itself, and typically moves a centre by 0.1 eV, or by 0.3 for an early metal's d and 0.7 for a metal's p."}, "notes": ["Our DFT code projects the states on free atoms' orbitals, made orthogonal by Löwdin's method, and our own script averages over energy, so counts and shares are approximate.", "A shell's centre is the mean energy of the middle 80% of its filled states, over all its element's atoms, and its marks are the means around their 10% and 90% points. Its count includes its share of the bonds, so a formally empty shell has one too.", "Energies are from the Fermi level, and states are counted down to −12 eV, or −17 for Y 4d and Zr 4d. A shell may have gaps between its marks, so its centre is a mean and needn't be a level. Weight in a distant band can pull a mark far out, and the centre too.", "Densities of states are of both spins, and are converged to about 5%, except beside narrow peaks and in dips. Those at the Fermi level are averaged over about 0.1 eV, so beside a steep edge they take in its tail.", "The rest of the states lies in shells that aren't named, such as most elements' outer s, or in no orbital, as between the atoms. Most metals' empty p shells aren't projected on, so their neighbours' counts and shares take in part of that weight.", "The d shell of Y is wide enough to take in part of the neighbours' states, so its weight in the filled states and at the Fermi level can be too high."], "values": {"filled_shells": {"Y 4d": {"electrons_per_atom": 2.0, "centre_eV": -2.6, "lower_mark_eV": -3.9, "upper_mark_eV": -0.7}, "Zr 4d": {"electrons_per_atom": 2.8, "centre_eV": -3.11, "lower_mark_eV": -4.4, "upper_mark_eV": -0.9}, "Rh 4d": {"electrons_per_atom": 8.4, "centre_eV": -2.66, "lower_mark_eV": -3.8, "upper_mark_eV": -1.5}}, "states_at_the_fermi_level_per_eV_per_atom": 0.51, "mean_states_per_eV_per_atom_in_ranges_from_the_fermi_level": {"−1.5 to 0 eV": 0.46, "−0.3 to 0 eV": 0.44, "0 to 0.3 eV": 0.59, "0 to 1.5 eV": 0.78}, "shares_at_the_fermi_level_percent": {"Rh 4d": 45, "Y 4d": 25, "Zr 4d": 11, "the rest": 19}, "states_at_the_fermi_level_per_eV_per_atom_of_its_element": {"Y 4d": 0.32, "Zr 4d": 0.58, "Rh 4d": 0.46}}, "structure": {"cell": {"a": 3.367, "c": 17.219}, "sites": [["Y", "2g", 0, 0, 0.1975], ["Y", "2g", 0, 0, 0.399], ["Zr", "1a", 0, 0, 0], ["Rh", "1d", 0.5, 0.5, 0.5], ["Rh", "2h", 0.5, 0.5, 0.0876], ["Rh", "2h", 0.5, 0.5, 0.2965]], "relaxed_in": "r²SCAN", "starting_structure": "a calculated one from the Alexandria database"}, "ground_state": {"method": "r²SCAN", "program": "our DFT code", "energy_above_hull_meV_per_atom": 7, "magnetic_order": "none"}, "notes_on_the_results": {"notes": ["Within 1.5 eV of the Fermi level the density of states, per eV and atom and averaged over about 0.1 eV, is highest (1.01) at +1.40 eV. Within 1.5 eV of the Fermi level it is lowest (0.35) at −0.45 eV."]}, "run_times": {"this_property": ["Our DFT code, r²SCAN single point with density of states (10 atoms, 363 k-points, 1,600-point k-mesh for the density of states): 20 s on 16 vCPUs (AMD EPYC)."]}}